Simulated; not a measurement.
{"formula": "BPSe4", "space_group": "I-4", "property": "Seebeck coefficient against doping and temperature", "of": {"carriers": "electrons"}, "method": {"name": "Boltzmann equation at a constant relaxation time, on r²SCAN's bands with spin–orbit coupling", "program": "The DFT code and BoltzTraP2 26.3.1", "known_error": "In our only tests with gaps over 1 eV in r²SCAN, on three oxides and TiCoSb, whose gaps reach 2.2 eV, it fell short of all 14 measured coefficients, typically by a third."}, "notes": ["BoltzTraP2 interpolated the bands from 167 k-points that symmetry leaves distinct, and misses further points near the edges by about 2 meV.", "Each mass is that of one parabolic band with as many electrons and the same conductivity or Seebeck coefficient.", "The values without an axis are for grains of all orientations side by side.", "While one sign of carrier conducts, the coefficient depends on how the relaxation time changes with energy, and not on its length. The second set of values has scattering in proportion to the density of states, which in doped crystals missed measurements by more, nearly always falling short, and sometimes had the wrong sign.", "The highest power factor is sought among the dopings of 10¹⁷ to 10²¹ per cm³ that give the coefficient the carriers' own sign, and leave the Fermi level within 0.5 eV of the gap.", "Doping only moves the Fermi level in the static crystal's bands, which is crude at 10²¹ per cm³. Phonon drag and polarons are left out, and whether the crystal can be so doped or so heated isn't calculated.", "The remaining notes are on the crystal's structure and ground state.", "The gap in r²SCAN is typically 20 to 30% too narrow, by our tests."], "structure": {"cell": {"a": 5.707, "c": 8.546}, "sites": [["B", "2a", 0, 0, 0], ["P", "2c", 0, 0.5, 0.25], ["Se", "8g", 0.2113, 0.234, 0.1181]], "relaxed_in": "r²SCAN", "starting_structure": "a calculated one from the Open Quantum Materials Database"}, "values": {"net_doping_per_cm3": [1e+18, 1e+19, 1e+20, 1e+21], "seebeck_coefficient_microvolt_per_K": {"300 K": [-506, -309, -130, -28], "600 K": [-590, -393, -201, -56], "900 K": [-639, -441, -246, -83]}, "seebeck_coefficient_with_scattering_by_density_of_states_microvolt_per_K": {"300 K": [-462, -268, -99, -8], "600 K": [-547, -350, -162, -19], "900 K": [-592, -394, -201, -33]}, "seebeck_coefficient_by_axis_microvolt_per_K": {"a": {"300 K": [-506, -309, -130, -29], "600 K": [-590, -393, -201, -57], "900 K": [-639, -442, -247, -85]}, "c": {"300 K": [-506, -309, -130, -28], "600 K": [-590, -392, -201, -55], "900 K": [-638, -440, -246, -81]}}, "conductivity_over_relaxation_time_1e18_per_ohm_m_s": {"300 K": [0.027, 0.27, 2.7, 24], "600 K": [0.027, 0.27, 2.7, 23], "900 K": [0.026, 0.26, 2.5, 22]}, "conductivity_over_relaxation_time_by_axis_1e18_per_ohm_m_s": {"a": {"300 K": [0.022, 0.22, 2.3, 20], "600 K": [0.022, 0.22, 2.2, 19], "900 K": [0.022, 0.22, 2.1, 18]}, "c": {"300 K": [0.035, 0.35, 3.5, 31], "600 K": [0.035, 0.35, 3.5, 30], "900 K": [0.034, 0.34, 3.3, 28]}}, "undoped_seebeck_coefficient_microvolt_per_K": {"900 K": 86}, "undoped_seebeck_coefficient_with_scattering_by_density_of_states_microvolt_per_K": {"900 K": 314}, "undoped_seebeck_coefficient_by_axis_microvolt_per_K": {"a": {"900 K": 134}, "c": {"900 K": 16}}, "undoped_conductivity_over_relaxation_time_1e18_per_ohm_m_s": {"900 K": 0.00057}, "undoped_conductivity_over_relaxation_time_by_axis_1e18_per_ohm_m_s": {"a": {"900 K": 0.0005}, "c": {"900 K": 0.0007}}, "undoped_carriers_of_each_sign_per_cm3": {"900 K": 1e+16}, "fermi_level_above_the_conduction_band_bottom_eV": {"300 K": [-0.09, -0.03, 0.06, 0.33], "600 K": [-0.23, -0.11, 0.03, 0.32], "900 K": [-0.39, -0.21, -0.01, 0.3]}, "conductivity_mass_in_electron_masses": {"300 K": [1.1, 1.1, 1.0, 1.2], "600 K": [1.1, 1.1, 1.1, 1.2], "900 K": [1.1, 1.1, 1.1, 1.3]}, "seebeck_mass_in_electron_masses": {"300 K": [1.1, 1.1, 1.1, 0.94], "600 K": [1.1, 1.1, 1.0, 0.95], "900 K": [1.0, 1.0, 1.0, 0.97]}, "highest_power_factor_over_relaxation_time_1e10_W_per_m_K2_s": {"300 K": 4.5, "600 K": 12, "900 K": 19}, "doping_at_that_power_factor_per_cm3": {"300 K": 9e+19, "600 K": 2e+20, "900 K": 3e+20}, "seebeck_coefficient_at_that_power_factor_microvolt_per_K": {"300 K": -135, "600 K": -146, "900 K": -154}, "gap_of_these_bands_eV": 1.46}, "ground_state": {"method": "r²SCAN", "program": "dft", "energy_above_hull_meV_per_atom": 22, "magnetic_order": "none"}, "notes_on_the_results": {"notes": ["The bands have a gap of 1.46 eV, against a gap of 1.50 eV without spin–orbit coupling.", "Within 0.3 eV of their bottom, the conduction bands have minima at the zone-boundary point k = (0, 0, 1) (one valley). Here k is in the reciprocal axes of the conventional cell. Valleys with a barrier of under 15 meV between them count as one.", "The undoped values hang on the gap, and the coefficient above all on the assumption that electrons and holes have the same relaxation time. At 900 K they hold only for a perfect crystal, since a real one's defects can outnumber so few carriers. At 300 and 600 K the gap is too wide for the sums to give them."]}, "run_times": {"this_property": ["r²SCAN+SOC single point with band energies, 3 runs (6 atoms, 4×4×4 k-mesh): from 5 s (bands at 55 k-points) to 26 s (bands at 100 k-points) on 16 vCPUs, summing to 49 s.", "BoltzTraP2, band interpolation and Boltzmann transport (6 atoms, 12 bands, 167 irreducible k-points): 3 s on 4 vCPUs (AMD EPYC).", "BoltzTraP2, band interpolation and search for valleys (6 atoms, 12 bands, 167 irreducible k-points): 2 s on 4 vCPUs (AMD EPYC).", "Together these used 13 vCPU-minutes."]}}